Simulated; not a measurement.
{"film": "Mo", "face": "Mo(321)", "precursor": "MoOCl4", "co_reactants": ["H2O"], "about": "A calculated cycle of thermal atomic layer deposition (ALD), in growth on one face of the film itself, so it says nothing of nucleation on another material. Its values are calculated, and use a measurement only where they say so. The precursor and the process may never have been tried, and volatility wasn't calculated. * marks an adsorbed species, (g) a gas and (s) a solid. Formulas show which atoms are joined, and no multiple bonds.", "caveat": "In rev-vdW-DF2's tests of this slab with Cl, CO and an adatom, a finer k-mesh than the energies' moved an energy of adsorption by up to 0.02 eV (0.9%), a wider cell (where the site was the same) by 0.010 eV (0.5%), and more held layers by 0.007 eV (0.4%), where the percentages are of those energies' mean size.", "series": ["Thermal ALD on Mo(321) with H2O, in which the metal's precursor changes", "Thermal ALD on Mo(321) from MoOCl4, in which the co-reactant changes", "Thermal ALD from MoOCl4 and H2O, in which the film or its face changes"], "conditions": "MoOCl4 at 10 Pa for 2 s, then H2O at 100 Pa for 10 s, each followed by 5 s in vacuum.", "method": {"slab": "The slab was cut from the crystal at rev-vdW-DF2's lattice (a = 3.149 Å), and is 8.2 Å thick, with its lowest 45% of atoms held. It has narrow (110) terraces, between close-packed steps.", "dft": "Plane-wave PAW DFT in our DFT code. Each adsorbed fragment and each step was calculated alone on a slab about 11 to 14 Å wide. Learned potentials proposed poses and paths, and rev-vdW-DF2 gave the structures and the adsorbates' harmonic vibrations. r²SCAN+rVV10, optB88-vdW and RPBE are single points on those. optB88-vdW is close kin to rev-vdW-DF2, so their agreement shows little. RPBE has no dispersion, and can leave a molecule unbound on those structures, which acts as a false barrier to its landing, so its kinetics means little for bulky precursors.", "network": "The steps were listed by rule: the loss of each ligand, the scissions of small fragments, chosen transfers of H and of ligands, and the ways to volatile products. A step outside that list may be faster. A metal complex or silane that any of our cycles doses is taken only in the pose in which it lands, even where a step makes it on the face. Some have a form that is lower by 0.2 to about 2 eV, so such a step can be far too slow.", "rates": "Harmonic transition-state theory, on the adsorbates' own modes less a saddle's lowest, with those under 50 cm⁻¹ raised to that, and ideal gases with their full entropy. There's no tunnelling, and equivalent paths count once. Diffusion and a molecule's landing in its adsorbed state are assumed to have no barrier. An atom joins or leaves a solid, with no barrier, as a bare adatom. On a flat face a lone one usually lies well above the solid, so the last ligand may leave more easily at a real step or island. A metal atom can also do so with one of the face's O, as at a kink, and in a further run with one halogen. Either can give etching, which may or may not be real. Where DFT's layers of a compound film's own elements, or of Al or Zn, gather into islands, atoms also pass straight between those and the solids, which can speed etching as well as growth, though a step's values are a lone adatom's. Other atoms first have to leave theirs.", "simulation": "Our own mean-field rate equations, with 15 sites a nm² and nothing fitted to measurements, ran from the clean face for up to 100 cycles. Residues can go on building up for thousands, so even a growth that isn't marked as still changing may later fall, or stop. By-products never return, one with a metal, Si or B but no C or H leaves no faster than its vapour pressure in that functional allows (where it isn't also a reactant, and the calculated solids and 100 Pa of O2 can make it up; RPBE's is often many powers of ten above the others', and can give false etching), and the face keeps its structure. In a cycle, residues stay on top and block the face, and a solid that their chemical potentials favour is only noted. The precursor was also run by itself, on the steps that all its cycles on this face share, and once more with its metal's carbides, nitrides, oxides and phosphides free to grow and one atomic layer of the film within reach. Any carbon of its own can also become graphite, with no barrier, in a third such run, and in no other. In those three its own O, and its N except on a nitride, are crowded as its other fragments are. No other solid has a surface of its own, so the model can miss the growth of an oxide that ends a real window. The cycles ended sooner only where they repeated exactly, or were very slow to integrate. Any others are marked as still changing if their deposit varied by over 5% plus 0.005 atoms a nm² in the last 30, unless they swing. A swing's mean can depend on the time steps. Bare foreign adatoms that are under 1e-20 a site name no solid, unless the face also holds islands of them, or bare carbon chains.", "crowding": "A fragment's binding weakens as in DFT's layers of it, or of one with the same two or more atoms other than H, and steeply beyond the densest, which a small cell can make too sharp for a large ligand. Any other, and NH3, is raised by the layer's spreading pressure times its van der Waals footprint, and if it's volatile by at most its binding. Any attraction in DFT's layers is left out, unless single atoms gather into islands. A gas with a calculated vapour pressure counts as volatile above 1e-4 Pa, a sharp switch that can itself start or stop the growth. Only this cycle's own layers lend their curves, so another cycle on this face may crowd the same fragment differently. A molecule that may lie on top of the layer takes almost no room, so one that evaporates slowly can pile up past a layer. A metal complex's saddle is raised as its reactants are, and any other by the mean of its two sides. There are no hydrogen bonds between unlike species, so NH3 and H2O are hindered too much. In 5678 of our rev-vdW-DF2 calculations of a fragment or a saddle in a layer of another, made after this rule was chosen, the mean rise was 0.52 eV, and 0.80 eV by this rule, whose mean error was 0.50 eV (77% of the rises' mean size). 40% of those layers were of O, CO, Cl or F, and 75% on pure metals. A full layer can jam, since a step's products need their whole size in it, which can give a false lack of growth. Growth can be very sensitive to those sizes: making one residue 7% smaller cut one cycle's a hundredfold, and giving fragments that differ only in H their own sizes, in place of one, moved some onsets by over 200 K, in several functionals alike. The model also assumes that H crowds only H, that bare metal atoms crowd only each other, that a co-reactant's own O, N, halogen, Si, B, Al or Zn species crowd only each other (but for O beside a halide or oxide precursor), and that all the rest crowd each other. In DFT's layers those groups do crowd each other. The assumption stands in for a real layer's defects and for reactions on top of it, so the groups' amounts can add up to more than a real face holds. One further run has a single group."}, "checks_against_measurements": ["This model missed our pass mark against published processes (70% of each outcome right, and temperatures within 50 K, better than guessing their median and 75% in order). So did an earlier version, whose cases guided its changes. It ran at its own doses, on flat faces, and is fitted to no case, but wasn't built blind to any. Growth counted, self-limited or not, at any temperature that the paper tried, unless one foreign solid stayed favoured. The figures are rev-vdW-DF2's. Its new cases are too few for a pass. Of 6 processes that grew the metal, it grew it in 3, but all of those are just old cases with one more dose. In 6 that grew an oxide or a nitride, it grew no metal, but nothing else either. For 7 precursors, its temperatures of decomposition were a mean 219 K from the published ones (42% of the absolute temperature; +162 K with its sign), or 120 K (23%; +40 K) if their carbon can become graphite, against 85 K for guessing their median. Many of the published ones are only upper bounds, and one is disputed. On the old cases, which are no test of the changes, it grew the metal in 19 of the 24 that did (RPBE in 4, and rev-vdW-DF2 in 2 if every adsorbate crowds every other), and wrongly in 3 of the 11 that didn't. It was off by 78 K (16%; +58 K) in 18 lowest reported temperatures of growth, against 47 K for guessing, and by 267 K (50%; +255 K) in 8 of decomposition, or 126 K (24%; +37 K) with graphite, against 86 K. Temperatures outside 50 to 650 °C count as those ends, and without graphite 9 of the 15 precursors didn't decompose below 650 °C. Most of the processes that grew the metal burn the ligands of Ru, Rh or Ir, and none confirms the model's growth from a chloride, or of a silicide or an aluminide.", "Against the tabulated enthalpies of 26 whole reactions of 12 precursors (halides, carbonyls and RuO₄), for each molecule of precursor, the mean absolute error was 1.57 eV (47% of the mean size) in rev-vdW-DF2, 1.59 (47%) in r²SCAN+rVV10, 1.94 (57%) in optB88-vdW and 1.76 (52%) in RPBE. Every one was too far uphill in every method, so the methods' spread doesn't show this error. VASP repeated three of them in all but RPBE, and was a further 0.05 to 0.36 eV uphill (2% to 13% of the error). In rev-vdW-DF2, 93 differences between them of over 0.3 eV (5.1 on average) were 15% off, and 95% had the right sign. So rev-vdW-DF2 missed our pass mark (0.5 eV and 15%). For 3 that burn two precursors' ligands, the mean absolute error was 5.53 eV (8.9% of the mean size) in rev-vdW-DF2, 4.46 (7.1%) in r²SCAN+rVV10, 5.67 (9.1%) in optB88-vdW and 4.88 (7.8%) in RPBE. So rev-vdW-DF2 missed our pass mark (the same).", "Against 15 barriers of small molecules on Ru, Rh, Ir and NiAl, derived from measurements (three are those of functionals that match molecular beams, one of them RPBE), the mean absolute error was 0.41 eV (46% of the mean size) in rev-vdW-DF2, 0.50 (55%) in r²SCAN+rVV10, 0.35 (39%) in optB88-vdW and 0.16 (18%) in RPBE. On average rev-vdW-DF2 put the 7 from the gas 0.56 eV (77%) too low, the 5 splittings on the surface 0.29 eV (31%) too low and the 3 recombinations 0.28 eV (22%) too high. In rev-vdW-DF2, 29 differences between them of over 0.2 eV (0.87 on average) were 58% off, and 86% had the right sign. So rev-vdW-DF2 missed our pass mark (0.2 eV and 25%, with differences under 50% off and 85% right in sign). RPBE met it. Trends between faces are barely tested. No measured case had a halogen, a precursor or a large ligand, or was on Mo or a silicide.", "Against 9 binding energies of H, O and small molecules on Ru, Rh and Ir, derived from measurements, the mean absolute error was 0.33 eV (29% of the mean size) in rev-vdW-DF2, 0.49 (43%) in r²SCAN+rVV10, 0.33 (29%) in optB88-vdW and 0.29 (25%) in RPBE. In rev-vdW-DF2, all of them were too strong. RPBE's error is mostly that of NH₃ and two alkanes, which it binds too weakly or not at all. In rev-vdW-DF2, 7 differences between them of over 0.2 eV (0.61 on average) were 25% off, and 100% had the right sign. So rev-vdW-DF2 missed our pass mark (0.2 eV and 25%, with differences under 50% off and 85% right in sign). Trends between faces are barely tested. No measured case had a halogen, a precursor or a large ligand, or was on Mo or a compound."], "this_network": {"fragments": 25, "steps": {"with a saddle": 22, "with no saddle on their lowest proposed path": 8, "with an estimated top": 5, "dropped, since a fragment of theirs falls apart by itself": 2}, "layers": 4}, "how_steps_are_given": "Each functional's list is the reaction energy and the barrier (electronic, in eV), and log10 of the rate constant per second at 200, 300 and 400 °C. All are for the bare face, and count from reactants that lie apart, so crowding changes them. A rate is the constant times each reactant's coverage, and a landing's is for one site at its dose's pressure. The bonds and the prefactor are rev-vdW-DF2's, and the prefactor goes with the electronic barrier at 300 °C. The lists of fastest steps rank only scissions, chosen transfers and desorption, and not additions or most other reverse steps, which may be faster.", "cycle": {"simulation": "rev-vdW-DF2's at 400 °C", "outcome": "no growth of Mo, with solid MoO2 favoured", "route": "A closed route for one unit of film, which doesn't run at any useful rate. It's pieced together from the commonest steps in any of that simulation's cycles, with a preference for taking up a co-reactant and for ordinary by-products.", "net": {"reaction": "MoOCl4(g) + 2 H2O(g) → Mo(s) + 3/2 O2(g) + 4 HCl(g)", "electronic energy, and free energy at 200, 300 and 400 °C with each gas at 1 bar, in eV": {"rev-vdW-DF2": [8.07, 6.12, 5.79, 5.46], "r²SCAN+rVV10": [8.14, 6.19, 5.86, 5.53], "optB88-vdW": [8.31, 6.35, 6.03, 5.7], "RPBE": [7.76, 5.81, 5.48, 5.15]}, "agreement": "The functionals agree on the sign at 300 °C, where they differ by up to 0.55 eV, or 9% of its mean size.", "by_other_methods": {"about": "Enthalpy at 298 K, partly from measurement. The gases and the solid's free atoms are in each method, in Gaussians, with rev-vdW-DF2's vibrations. The atoms condense by their elements' measured enthalpies of sublimation (CRC Handbook, 2000), and a compound forms from its elements in rev-vdW-DF2. It has no spin–orbit coupling, whose lowering of a heavy atom would put deposition further downhill. No rate or simulation uses it. Against the tabulated enthalpies of 12 reductions of gaseous halides and oxides by H₂, the mean absolute error was 0.46 eV (20% of the mean size) in ωB97M-V, 0.55 (23%) in ωB97M(2) and 0.35 (15%) in CCSD(T). So ωB97M-V missed our pass mark (0.5 eV and 15%). On the 26 reactions by which the slabs' methods were checked, the mean absolute error was 0.72 eV (21% of the mean size) in ωB97M-V, 0.85 (25%) in ωB97M(2) and 0.32 (9.4%) in CCSD(T). On the 3 that burn ligands, the mean absolute error was 1.68 eV (2.7% of the mean size) in ωB97M-V, 1.68 (2.7%) in ωB97M(2) and 0.32 (2.1%) in CCSD(T) (on the 1 that gave a value). No scored case had Rh or Ir.", "enthalpy_at_25_°C_eV": {"CCSD(T)": 6.66, "ωB97M-V": 6.16, "ωB97M(2)": 6.97}}}, "doses": [{"dose": "MoOCl4", "sum": "MoOCl4(g) → Mo(s) + 4 Cl* + O*", "steps": [{"step": "MoOCl4(g) → MoOCl4*", "rev-vdW-DF2": [-6.87, 0.0, 3.7, 3.7, 3.6], "r²SCAN+rVV10": [-7.59, 0.0, 3.7, 3.7, 3.6], "optB88-vdW": [-6.79, 0.0, 3.7, 3.7, 3.6], "RPBE": [-4.65, 0.0, 3.7, 3.7, 3.6]}, {"step": "MoOCl4* → MoOCl3* + Cl*, with no saddle by assumption", "note": "Many starts of MoOCl4* fell apart as they relaxed on the learned potential PET-MAD, so the simulation lets it split and rejoin with no saddle, beside any path that has one. DFT didn't test that.", "reaction_energy_eV": {"rev-vdW-DF2": -1.63, "r²SCAN+rVV10": -1.78, "optB88-vdW": -1.64, "RPBE": -1.75}}, {"step": "MoOCl3* → MoOCl* + 2 Cl*, with no saddle by assumption", "note": "Many starts of MoOCl3* fell apart as they relaxed on the learned potential PET-MAD, so the simulation lets it split and rejoin with no saddle, beside any path that has one. DFT didn't test that.", "reaction_energy_eV": {"rev-vdW-DF2": -1.45, "r²SCAN+rVV10": -1.51, "optB88-vdW": -1.47, "RPBE": -1.83}}, {"step": "MoOCl* → MoO* + Cl*", "rev-vdW-DF2": [-0.42, 0.11, 11.3, 11.5, 11.7], "r²SCAN+rVV10": [-0.52, 0.06, 11.9, 12.0, 12.0], "optB88-vdW": [-0.42, 0.13, 11.1, 11.4, 11.5], "RPBE": [-0.53, 0.13, 11.1, 11.3, 11.5], "bonds_at_the_saddle": "Mo–Cl 2.94 Å", "log10_prefactor": 12.5}, {"step": "MoO* → Mo(s) + O*, as at a kink, with no saddle by assumption", "reaction_energy_eV": {"rev-vdW-DF2": -0.34, "r²SCAN+rVV10": -0.37, "optB88-vdW": -0.3, "RPBE": -0.28}}]}, {"dose": "H2O", "sum": "2 H2O(g) + 4 Cl* + O* → 3/2 O2(g) + 4 HCl(g)", "steps": [{"step": "H2O(g) → H2O*", "times": "2", "rev-vdW-DF2": [-0.85, 0.0, 5.3, 5.2, 5.2], "r²SCAN+rVV10": [-0.98, 0.0, 5.3, 5.2, 5.2], "optB88-vdW": [-0.85, 0.0, 5.3, 5.2, 5.2], "RPBE": [-0.47, 0.0, 5.3, 5.2, 5.2]}, {"step": "H2O* + O* → 2 OH*", "times": "2", "note": "Its lowest proposed path had no saddle. Any further barrier is the height of a pose on that path over the lowest one.", "rev-vdW-DF2": [-0.94, 0.0, 12.7, 12.5, 12.3], "r²SCAN+rVV10": [-1.05, 0.0, 12.7, 12.5, 12.3], "optB88-vdW": [-0.99, 0.0, 12.7, 12.5, 12.3], "RPBE": [-1.0, 0.22, 9.8, 10.1, 10.3], "log10_prefactor": 12.5}, {"step": "Cl* + OH* → HCl* + O*", "times": "4", "note": "Its lowest proposed path had no saddle. Any further barrier is the height of a pose on that path over the lowest one.", "rev-vdW-DF2": [1.99, 1.99, -6.7, -3.0, -0.5], "r²SCAN+rVV10": [2.15, 2.15, -8.3, -4.4, -1.6], "optB88-vdW": [2.03, 2.03, -7.1, -3.4, -0.8], "RPBE": [2.13, 2.13, -8.1, -4.2, -1.4], "log10_prefactor": 14.5}, {"step": "HCl* → HCl(g)", "times": "4", "rev-vdW-DF2": [0.41, 0.41, 10.5, 11.2, 11.6], "r²SCAN+rVV10": [0.52, 0.52, 9.4, 10.2, 10.8], "optB88-vdW": [0.41, 0.41, 10.5, 11.2, 11.6], "RPBE": [-0.03, 0.0, 13.0, 13.1, 13.1], "log10_prefactor": 14.8}, {"step": "2 O* → O2*, with no saddle by assumption", "times": "3/2", "note": "Many starts of O2* fell apart as they relaxed on the learned potential PET-MAD, so the simulation lets it split and rejoin with no saddle, beside any path that has one. DFT didn't test that.", "reaction_energy_eV": {"rev-vdW-DF2": 4.68, "r²SCAN+rVV10": 4.94, "optB88-vdW": 4.68, "RPBE": 4.44}}, {"step": "O2* → O2(g)", "times": "3/2", "rev-vdW-DF2": [3.82, 3.82, -23.7, -16.7, -11.8], "r²SCAN+rVV10": [3.92, 3.92, -24.7, -17.6, -12.6], "optB88-vdW": [3.86, 3.86, -24.1, -17.1, -12.1], "RPBE": [3.13, 3.13, -16.4, -10.7, -6.7], "log10_prefactor": 16.9}]}]}, "competing_reactions": {"fastest_steps_of_each_reactant_and_ligand": {"MoOCl4*": [{"step": "MoOCl4* → MoOCl3* + Cl*", "note": "In DFT further bonds parted beyond its top.", "rev-vdW-DF2": [-1.63, 0.08, 12.0, 12.1, 12.2], "r²SCAN+rVV10": [-1.78, 0.06, 12.2, 12.3, 12.4], "optB88-vdW": [-1.64, 0.08, 12.0, 12.1, 12.2], "RPBE": [-1.75, 0.05, 12.2, 12.3, 12.4], "bonds_at_the_saddle": "Mo–Cl 2.98 Å", "log10_prefactor": 12.8}, {"step": "MoOCl4* → MoCl4* + O*", "note": "Its top isn't a converged saddle, but is held where a learned potential's was. In DFT further bonds parted beyond its top.", "rev-vdW-DF2": [-0.59, 0.28, 9.6, 10.1, 10.5], "r²SCAN+rVV10": [-0.71, 0.32, 9.2, 9.8, 10.2], "optB88-vdW": [-0.64, 0.26, 9.8, 10.2, 10.6], "RPBE": [-0.64, 0.18, 10.7, 11.0, 11.2], "log10_prefactor": 12.6}, {"step": "MoOCl4* → MoOCl4(g)", "rev-vdW-DF2": [6.87, 6.87, -54.7, -42.1, -33.3], "r²SCAN+rVV10": [7.59, 7.59, -62.4, -48.5, -38.7], "optB88-vdW": [6.79, 6.79, -53.9, -41.4, -32.7], "RPBE": [4.65, 4.65, -31.1, -22.6, -16.7], "log10_prefactor": 18.3}], "H2O*": [{"step": "H2O* + O* → 2 OH*", "values": "as above"}, {"step": "H2O* → OH* + H*", "rev-vdW-DF2": [-1.72, 0.36, 10.4, 10.7, 11.0], "r²SCAN+rVV10": [-1.91, 0.39, 10.0, 10.4, 10.7], "optB88-vdW": [-1.76, 0.38, 10.2, 10.5, 10.8], "RPBE": [-1.67, 0.54, 8.5, 9.2, 9.7], "bonds_at_the_saddle": "O–H 1.29 Å", "log10_prefactor": 13.9}, {"step": "H2O* → H2O(g)", "rev-vdW-DF2": [0.85, 0.85, 6.8, 8.2, 9.1], "r²SCAN+rVV10": [0.98, 0.98, 5.4, 7.1, 8.2], "optB88-vdW": [0.85, 0.85, 6.8, 8.2, 9.2], "RPBE": [0.47, 0.47, 10.8, 11.5, 12.0], "log10_prefactor": 15.7}]}, "the_precursor_alone": {"about": "One dose and purge of the precursor on the clean face at 400 °C, in rev-vdW-DF2's simulation.", "gases_given_off_less_taken_up_per_nm2": {"MoOCl4(g)": -270, "MoOCl3(g)": 250, "Cl2(g)": 130, "MoCl4(g)": 17, "MoO2Cl2(g)": 0.084}, "left_on_each_nm2": {"O*": 19}, "doubt": "For its gases to leave at 400 °C, the model's crowding has to weaken their binding: MoOCl3's by at least 3.7 eV, Cl2's by at least 4.3 eV and MoCl4's by at least 3.4 eV. On a real face they may stay, or react in another way.", "one_of_its_routes": "MoOCl4(g) → MoOCl3(g) + 1/2 Cl2(g)", "steps": [{"step": "MoOCl4(g) → MoOCl4*", "values": "as above"}, {"step": "MoOCl4* → MoOCl3* + Cl*, with no saddle by assumption", "values": "as above"}, {"step": "MoOCl3* → MoOCl3(g)", "rev-vdW-DF2": [6.45, 6.45, -48.6, -36.8, -28.6], "r²SCAN+rVV10": [6.96, 6.96, -54.1, -41.3, -32.4], "optB88-vdW": [6.35, 6.35, -47.6, -36.0, -27.8], "RPBE": [4.37, 4.37, -26.4, -18.5, -13.0], "log10_prefactor": 19.9}, {"step": "2 Cl* → Cl2(g)", "times": "1/2", "note": "No minimum was found for Cl2*, whose pieces stand for it.", "rev-vdW-DF2": [6.57, 6.57, -53.7, -41.7, -33.2], "r²SCAN+rVV10": [7.18, 7.18, -60.2, -47.0, -37.8], "optB88-vdW": [6.62, 6.62, -54.3, -42.1, -33.6], "RPBE": [5.96, 5.96, -47.2, -36.3, -28.6], "log10_prefactor": 16.1}]}, "by_thermodynamics": {"about": "Each reactant's most favourable overall reaction by itself or with the film, whatever its rate, among the calculated solids and this network's gases, by rev-vdW-DF2's free energy at 300 °C.", "MoOCl4": {"reaction": "3/2 Mo(s) + MoOCl4(g) → 2 MoCl2(s) + 1/2 MoO2(s)", "electronic energy, and free energy at 200, 300 and 400 °C with each gas at 1 bar, in eV": {"rev-vdW-DF2": [-2.94, -1.76, -1.53, -1.3], "r²SCAN+rVV10": [-3.42, -2.24, -2.01, -1.78], "optB88-vdW": [-3.24, -2.06, -1.83, -1.6], "RPBE": [-1.34, -0.16, 0.08, 0.31]}, "agreement": "The functionals disagree on the sign at 300 °C, where they differ by up to 2.09 eV, or 153% of its mean size."}, "H2O": {"reaction": "1/2 Mo(s) + H2O(g) → 1/2 MoO2(s) + H2(g)", "electronic energy, and free energy at 200, 300 and 400 °C with each gas at 1 bar, in eV": {"rev-vdW-DF2": [-0.71, -0.67, -0.63, -0.59], "r²SCAN+rVV10": [-0.76, -0.72, -0.67, -0.63], "optB88-vdW": [-0.9, -0.86, -0.81, -0.77], "RPBE": [-0.23, -0.19, -0.15, -0.11]}, "agreement": "The functionals agree on the sign at 300 °C, where they differ by up to 0.66 eV, or 117% of its mean size."}}, "decomposition_in_the_gas": {"method": "Single points in Gaussian bases in our DFT code, on PBE0-D3(BJ) structures, for the single steps that a search with the learned potential OrbMol-v2 found likeliest. Saddles have transition-state theory's rates, and bonds that break without one a ceiling, from rejoining at every collision. The rates are for 10 Pa of the vapour in 100 Pa of N2, and are forward ones alone, so less is lost where the products rejoin. Surfaces, chains and routes of several steps aren't counted, and can be far faster. Against 5 measured rates of silanes' and aluminium alkyls' eliminations at high pressure, the rates were off by a mean factor of 18.1 in ωB97M-V, 19.8 in PBE0-D3(BJ) and 86.0 in r²SCAN-D4. As free-energy barriers, in ωB97M-V, 8 differences between them of over 0.2 eV (0.68 on average) were 29% off, and 100% had the right sign. So ωB97M-V missed our pass mark (tenfold, with differences under 50% off and 85% right in sign). No transition metal's rate was checked, nor the slowing at low pressure. These rates aren't in the simulation.", "MoOCl4": {"fastest_at_400_°C": "MoOCl4 → MoOCl3 + Cl", "log10 of a ceiling on the calculated channels' forward rate per second at 200, 300 and 400 °C": {"ωB97M-V": [-3.8, -0.9, 1.0], "PBE0-D3(BJ)": [-5.6, -2.3, -0.1], "r²SCAN-D4": [-8.2, -4.3, -1.8], "ωB97M(2)": [-5.7, -2.4, -0.2], "CCSD(T)": [-4.7, -1.6, 0.4]}}, "H2O": {"fastest_at_400_°C": "H2O → OH + H", "log10 of a ceiling on the calculated channels' forward rate per second at 200, 300 and 400 °C": {"ωB97M-V": [-45.4, -36.0, -29.4], "PBE0-D3(BJ)": [-44.1, -35.0, -28.5], "r²SCAN-D4": [-44.1, -34.9, -28.5], "ωB97M(2)": [-45.7, -36.3, -29.6], "CCSD(T)": [-45.7, -36.3, -29.6]}}}}, "simulated_growth": {"about": "Simulated every 25 °C. Growth is the metal's atoms a nm² in the last cycle, and counts from 0.15. It's unlimited, as in chemical vapour deposition, if it's over 30 or if a dose of the precursor by itself still deposits over a quarter as much after 200 to 1,900 s of it, on the shared steps, which lack any traps or routes that this cycle's add. That deposit may then still be changing, by tenfold or more. What one reactant deposits otherwise is named at about that share, and etching is a net loss of the metal. Such rates assume an endless supply of gas. Self-limited growth needn't be saturated, since the cycle may clear the residues that stop a reactant by itself. A window is where growth is self-limited, the metal's share of the deposit is within 9 at.% of the film's, the precursor doesn't go on depositing with its residues, and no foreign solid is named. One is named only if it's favoured at the end of every dose (in unlimited growth, of the precursor's), among the elements and the incomplete set of compounds, nearly all binary, that were calculated. The face also has to hold over one atom a nm² of each of its foreign elements, even if only in whole ligands, so a solid may be favoured within a window too. Of several, the one that gains most for each of its atoms is named, though another may be more stable. All four functionals put every checked deposition from a halide, a carbonyl or RuO4 too far uphill, by about half of its enthalpy's mean size, so a lack of growth, or etching, may be false even where they agree.", "doubt": "In the model all sites are alike, and each fragment and top has the best place that was found, so on this face every site can act as the step's edge, and the terraces have no paths of their own. Up to 400 °C the film is etched as MoO2Cl2 in only some functionals (200 °C in RPBE), so that may be their error. Up to 400 °C the film is etched as MoOCl3 in only some functionals (225 to 400 °C in RPBE), so that may be their error. Near or below the simulated amounts of O*, DFT's layers rebuild the face or react, so their saturation is unsure, and a real face may go on reacting.", "rev-vdW-DF2": {"outcomes": {"50 to 100 °C": "no growth of Mo, with solid MoCl2 favoured", "125 to 650 °C": "no growth of Mo, with solid MoO2 favoured"}, "°C": [100, 150, 200, 250, 300, 350, 400], "Mo in a cycle": [0, 0, 0, 0, 0, 0, 0], "Mo from the precursor alone": [0, 0, 0, 0, 0, 0, 0], "at_400_°C_where_the_cycles_give_no_growth": {"left_on_each_nm2": {"O*": 22}}}, "r²SCAN+rVV10": {"outcomes": {"50 to 650 °C": "no growth of Mo, with solid MoO2 favoured"}, "°C": [100, 150, 200, 250, 300, 350, 400], "Mo in a cycle": [0, 0, 0, 0, 0, 0, 0], "Mo from the precursor alone": [0, 0, 0, 0, 0, 0, 0], "at_400_°C_where_the_cycles_give_no_growth": {"left_on_each_nm2": {"O*": 22}}}, "optB88-vdW": {"outcomes": {"50 to 75 °C": "no growth of Mo, with solid MoCl2 favoured", "100 to 650 °C": "no growth of Mo, with solid MoO2 favoured"}, "°C": [100, 150, 200, 250, 300, 350, 400], "Mo in a cycle": [0, 0, 0, 0, 0, 0, 0], "Mo from the precursor alone": [0, 0, 0, 0, 0, 0, 0], "at_400_°C_where_the_cycles_give_no_growth": {"left_on_each_nm2": {"O*": 22}}}, "RPBE": {"outcomes": {"50 to 125 °C": "no growth of Mo, with solid MoCl2 favoured", "150 to 175 °C": "no growth of Mo, with solid Mo4O11 favoured", "200 to 650 °C": "etching"}, "°C": [100, 150, 200, 250, 300, 350, 400], "Mo in a cycle": [0, 0, -1.4, -2.5, -3.9, -33000, -32000], "Mo from the precursor alone": [0, 0, 0, 0, 0, -33000, -32000], "at_175_°C_where_the_cycles_give_no_growth": {"left_on_each_nm2": {"O*": 16}}}, "rev-vdW-DF2, if every adsorbate crowds every other": {"50 to 100 °C": "no growth of Mo, with solid MoCl2 favoured", "125 to 650 °C": "no growth of Mo, with solid MoO2 favoured"}, "rev-vdW-DF2, if a metal atom can join or leave the film with one halogen, as at a kink": {"50 to 100 °C": "no growth of Mo, with solid MoCl2 favoured", "125 to 650 °C": "no growth of Mo, with solid MoO2 favoured"}}, "one_simulated_cycle": {"about": "Cycle 100 of rev-vdW-DF2's simulation at 400 °C, on each nm². Only the largest amounts are given.", "doses": [{"dose": "MoOCl4", "gases_given_off_less_taken_up": {}, "left_after_its_purge": {"O*": 22}}, {"dose": "H2O", "gases_given_off_less_taken_up": {}, "left_after_its_purge": {"O*": 22}}]}, "simulated_window_up_to_400_°C": {"rev-vdW-DF2": "none", "r²SCAN+rVV10": "none", "optB88-vdW": "none", "RPBE": "none", "agreement": "No functional has one.", "rev-vdW-DF2, if every adsorbate crowds every other": "none", "rev-vdW-DF2, if a metal atom can join or leave the film with one halogen, as at a kink": "none"}}